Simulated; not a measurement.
{"formula": "TaO2F", "space_group": "Imma", "property": "relaxed structure and formation energy", "method": {"name": "r²SCAN", "program": "dft", "known_error": "On oxides and halides in our tests, it missed measured formation enthalpies by 0.07 eV per atom and volumes by 1% on average. Its competing phases and elements may have used any of our builds. Put on one zero, their energies agreed within 0.13 meV per atom in nine of ten, but about one magnetic run in fifty ended in another state."}, "notes": ["The values with spin–orbit coupling rest on a further run, with no atom moved. All the others leave it out.", "The hull is built from a list of measured and predicted phases of these elements, in the same method. Most of those were relaxed by a learned potential and then loosely by DFT, which in a few left the potential's cell as it was.", "In our tests the cohesive energies of 22 transition metals missed by 0.4 eV per atom on average, and a compound carries its elements' errors in proportion.", "A label such as O1 counts that element's sites, in the structure's order.", "The formation energy is relative to bcc Ta, O₂ molecules and F₂ molecules.", "In a wide-gap oxide of Ti, V, Nb, Ta, Mo or W, the gap in r²SCAN is typically 0 to 15% below the measured edge of absorption, by our tests.", "With spin–orbit coupling a gap in r²SCAN is usually too narrow, so it needn't be nearer the real one than the gap without."], "caution": "Some of these results are doubtful; see the notes after them.", "structure": {"cell": {"a": 5.615, "b": 7.666, "c": 5.637}, "sites": [["Ta", "4e", 0, 0.25, 0.0288], ["O", "4a", 0, 0, 0], ["O", "4c", 0.25, 0.25, 0.25], ["F", "4d", 0.25, 0.25, 0.75]], "relaxed_in": "r²SCAN", "before_relaxation": {"source": "a calculated one from the Open Quantum Materials Database", "space_group": "Imma", "cell": {"a": 5.611, "b": 7.677, "c": 5.639}, "sites": [["Ta", "4e", 0, 0.25, 0.0274], ["O", "4a", 0, 0, 0], ["O", "4c", 0.25, 0.25, 0.25], ["F", "4d", 0.25, 0.25, 0.75]]}}, "values": {"formation_energy_eV_per_atom": -3.245, "energy_above_hull_meV_per_atom": 38, "cohesive_energy_eV_per_atom": 6.87, "band_gap_eV": 3.04, "gap_is_direct": true, "least_direct_gap_eV": 3.04, "density_g_per_cm3": 6.35, "volume_Å3_per_atom": 15.17, "magnetic_order": "none", "formation_energy_with_spin_orbit_eV_per_atom": -3.24, "band_gap_with_spin_orbit_eV": 2.92, "least_direct_gap_with_spin_orbit_eV": 2.92, "dimensions_of_bonding": 3, "is_polar": false, "nearest_neighbours_Å": {"Ta–O": 1.88, "Ta–F": 2.11}, "neighbours": {"Ta": "4 O (2 at 1.88 and 2 at 1.92 Å) and 2 F at 2.11 Å [TaO₄F₂ octahedron, angles 84 to 97°]", "O1": "2 Ta at 1.92 Å (180° apart)", "O2": "2 Ta at 1.88 Å (180° apart)", "F": "2 Ta at 2.11 Å (180° apart)"}, "shortest_distances_of_other_pairs_Å": {"Ta–Ta": 3.76}, "lowest_mixture_of_other_formulas": [{"formula": "Ta3O7F", "space_group": "Cmmm", "share_of_atoms": 0.688, "formation_energy_eV_per_atom": -3.161, "structure_is_from": "the Materials Project"}, {"formula": "TaOF3", "space_group": "Cmcm", "share_of_atoms": 0.312, "formation_energy_eV_per_atom": -3.42, "structure_is_from": "OQMD"}], "energy_above_that_mixture_meV_per_atom": -3}, "measured": ["Measured on TaO2F (perovskite-type with empty A site, Pm-3m): band gap 4.1 eV (powder, diffuse reflectance).", "Measured on TaO2F (Pm-3m): optical gap 4.1 eV (powder, diffuse reflectance)."], "notes_on_the_results": {"notes": ["A learned potential took the relaxation's first steps, and DFT finished it. Its relaxation looked for no distortion of lower symmetry, except any that an order of spins or orbitals brings. A separate calculation of its harmonic phonons, in the same method, gave an imaginary mode. That may mean that the crystal would distort at 0 K. These values are for the structure as given.", "Through its 4 O and 2 F, Ta shares corners with 6 Ta (Ta–O/F–Ta 180°).", "The crystal lies 38 meV per atom above another structure of this formula, one from our own calculations in space group P3_121. That structure has a formation energy of −3.283 eV per atom and 15.0 Å³ per atom, and is listed with 12 atoms in its primitive cell. On its own mesh of k-points, that structure's gap is 3.7 eV in r²SCAN.", "No moments survive from a start with parallel spins.", "The band gap is direct, at Γ."]}, "run_times": {"relaxation_and_ground_state": ["The learned potential PET-MAD, first guess at the structure, which DFT may not use (8 atoms): 17 s on 4 vCPUs (Intel Xeon).", "r²SCAN single point, 3 runs (8 atoms): from 5 s (48 k-points) to 10 s (4×4×4 k-mesh, spin-polarised) on 4 vCPUs (AMD EPYC), summing to 24 s.", "r²SCAN relaxation (8 atoms, 4×4×4 k-mesh, 5 steps): 8 s on 4 vCPUs (AMD EPYC).", "r²SCAN single point with band energies, 4 runs (8 atoms, 4×4×4 k-mesh): from 5 s (bands at 10 k-points) to 9 s (bands at 95 k-points) on 4 vCPUs (AMD EPYC), summing to 26 s.", "r²SCAN+SOC single point with band energies (8 atoms, 48 k-points, bands at 9 k-points): 7 s on 4 vCPUs (AMD EPYC).", "r²SCAN+SOC single point with band energies (8 atoms, 48 k-points, with a search for the band edges over many further k-points): 7 s on 16 vCPUs (AMD EPYC).", "Together these used 7.3 vCPU-minutes."]}}